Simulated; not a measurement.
{"formula": "CuGaBr4", "space_group": "P-42c", "property": "Bader charges", "method": {"name": "r²SCAN+rVV10, with Bader's analysis of the density", "program": "our DFT code", "known_error": "In our tests on over 100 crystals, our DFT code's and VASP's mean charges of an element differed by 0.01 e in the median, and by about 0.3 e at most, in perchlorates, where our DFT code's match a calculation with all the electrons."}, "notes": ["A Bader charge is not an oxidation state: in a salt it's usually smaller, and in an alloy it also counts how the atoms share the space.", "Our own script averages the atoms' charges, and gives any maximum of the density on a bond between two like atoms of a non-metal or metalloid to those atoms.", "The remaining notes are on the crystal's structure and ground state.", "r²SCAN+rVV10 puts Cu's and Ag's filled d levels too high, so such a compound's gap is typically 1 to 2 eV too narrow, and can close."], "values": {"mean_charges_e": {"Cu": 0.55, "Ga": 1.38, "Br": -0.48}, "mean_basin_volumes_Å3": {"Cu": 15.6, "Ga": 12.8, "Br": 34.8}}, "structure": {"cell": {"a": 5.607, "c": 10.654}, "sites": [["Cu", "2e", 0, 0, 0], ["Ga", "2b", 0.5, 0, 0.25], ["Br", "8n", 0.2506, 0.2617, 0.6251]], "relaxed_in": "r²SCAN+rVV10", "starting_structure": "a calculated one from the Materials Project"}, "ground_state": {"method": "r²SCAN+rVV10", "program": "our DFT code", "energy_above_hull_meV_per_atom": 0, "magnetic_order": "none"}, "run_times": {"this_property": ["Our DFT code, r²SCAN+rVV10 single point with Bader charges (12 atoms, 128 k-points): 46 s on 4 vCPUs (Intel Xeon)."]}}